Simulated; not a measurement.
{"formula": "Sr2Cu2ZnAl", "space_group": "Ibam", "property": "optical response and colour of a metal", "method": {"name": "r²SCAN", "program": "dft", "known_error": "In our tests on 21 metals, its reflectance near 633 nm missed the measured one by 4 percentage points in the median, but by 19 to 28 in copper, TiN and AuAl₂, and in an earlier test by 38 in VN."}, "notes": ["The spectrum is that of independent particles, without local fields or spin–orbit coupling. The free electrons' damping isn't calculated, but taken as 0.1 eV. The transitions between bands are smeared by 0.1 eV, and their lifetimes, which would smooth peaks and dips, are left out.", "A reflectance is a flat surface's at normal incidence, and the colour is that of its mirror reflection in daylight. They and ε are means over polarisations. The film is free-standing and has that mean ε, and the sunlight is AM1.5G. The sphere is far smaller than the wavelength, and a value for a range is a mean over photon energy.", "r²SCAN puts the filled d bands of Cu too high, so any transitions from them begin too low, in a true metal by some tenths of an eV.", "The lowest plasmon is taken as the first energy at which ε₁ rises through zero with an ε₂ under 2, or under 5 if that zero is sharp. The strongest peak of energy loss can lie far higher. Over 8 eV ε₁ often grazes zero, so the plasmon can be many eV wide, and another zero could have counted. Its energy hasn't been tested against measurement."], "structure": {"cell": {"a": 6.063, "b": 15.742, "c": 6.022}, "sites": [["Sr", "8j", 0.2447, 0.1614, 0], ["Cu", "8j", 0.2445, 0.4153, 0], ["Zn", "4a", 0, 0, 0.25], ["Al", "4b", 0.5, 0, 0.25]], "relaxed_in": "r²SCAN", "starting_structure": "a calculated one from the Alexandria database"}, "values": {"unscreened_plasma_energy_of_free_electrons_eV": 4.35, "least_unscreened_plasma_energy_over_polarisations_eV": 2.79, "polarisation_of_plasmon_and_onset": "along a", "lowest_plasmon_eV": 11.03, "interband_onset_eV": null, "reflectance_percent": {"450 nm": 58, "550 nm": 69, "633 nm": 72, "650 nm": 73}, "permittivity_at_633_nm": {"ε1": -13, "ε2": 12}, "interband_ε2": {"0.5 eV": 65, "0.75 eV": 30, "1 eV": 29, "1.25 eV": 23, "1.5 eV": 24, "2 eV": 11, "3 eV": 5.5, "5 eV": 3.5}, "plasmonic_quality_−ε1/ε2_at_633_nm": 1.1, "colour_CIELAB": {"L*": 87, "a*": -2, "b*": 10, "C*": 10}, "sunlight_absorbed_by_an_opaque_piece_percent": 30, "daylight_through_a_10_nm_film_percent": 39, "width_of_hyperbolic_range_eV": 0.0, "absorption_of_a_small_sphere_in_water_um2_per_um3": {"400 to 700 nm": 32, "700 to 1350 nm": 4.0}, "mean_interband_ε2_from_800_to_2500_nm": 29}, "ground_state": {"method": "r²SCAN", "program": "dft", "energy_above_hull_meV_per_atom": 92, "magnetic_order": "none"}, "notes_on_the_results": {"notes": ["The free electrons' plasma energy is 4.35 eV (5.0 along a, 2.8 along b and 4.9 along c). The plasmon is given for light polarised along a, where the crystal conducts best. With the transitions between bands, the lowest plasmon lies at 11.03 eV, where that polarisation's ε₁ rises through zero and ε₂, with the free electrons' part, is 0.57.", "For light polarised along a, the ε₂ of the transitions between bands is already over 1 at 0.3 eV, the lowest energy that is looked at, so no onset is given. A clear window, in which it stays under 1 just above the plasmon, is looked for only where the plasmon lies under 5 eV.", "At 633 nm, depending on the polarisation, it reflects 73% along a, 69% along b and 74% along c, a contrast of 5 points.", "The absorption of a small sphere of it in water has no strong, clear peak between 0.5 and 5 eV, but rises to 102 μm² per μm³ by 5 eV. The sphere's plasmon needs ε₁ near −3.5 and a small ε₂.", "From 0.67 eV to 1.52 eV, ε₁ is negative for one polarisation and positive for another. But to count as hyperbolic it has to be larger in size than ε₂ in both, and no such range is 0.05 eV wide. Within that stretch it comes nearest at 0.96 eV, where ε is −34 + 33i along a, 10 + 28i along b and −40 + 33i along c."]}, "run_times": {"this_property": ["r²SCAN single point with independent-particle optics (12 atoms, 200 k-points, 100-point k-mesh for the optics, 176 bands, k·p interpolation between the k-points): 2.4 min on 4 vCPUs (AMD EPYC)."]}}